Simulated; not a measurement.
{"series": "The resistivity of foreign atoms on the Ti site of Al3Ti", "what_changes": "the foreign element", "about": "These values are gathered from the members' own records, and the series may have further members that aren't given here. A pair of members is compared in the methods that have both. The methods disagree on it if two put it in opposite orders, each by more than any stated margin, and it's otherwise too close to tell if one is within that margin. Signs are counted likewise. A percentage is null where the mean size is within the margin. Agreement between methods doesn't show that they're right.", "quantities": [{"quantity": "the added resistivity in the dilute limit, in µΩ·cm per at.%, as a mean over directions", "methods_and_checks": ["The cold residual resistivity of a lone relaxed defect, by plane-wave PAW DFT, with no spin–orbit coupling. This method passed its lab check on elemental metals. The main method differed from the measured residual resistivities of 67 solutes and vacancies, in 12 elemental metals, by 30% on average, where our limit for passing is 35%. The 6 vacancies were off by a factor of 1.6 on average (5 too high), and the 12 solutes in cobalt by a factor of 1.6 on average (11 too low). The worst was a magnetic solute, too low by a factor of 4.9 in r²SCAN, but within a quarter in three other functionals. The main method differed from 6 less certain values, among them Ru's only two, by a factor of 2.3 on average. We found no measurement for Rh, Ir or a compound."], "members": [{"member": "H beside a vacancy on the Ti site", "r²SCAN": 39.1, "PBEsol": 39.8, "RPBE": 39.8, "LAK": 38.6}, {"member": "C beside a vacancy on the Ti site", "note": "In r²SCAN it lies 0.5 eV above two separate defects, C between the sites and a vacancy on the Ti site, so it's probably only metastable against parting into those.", "r²SCAN": 35.0, "PBEsol": 35.3, "RPBE": 35.4, "LAK": 34.5}, {"member": "N bound to a vacancy on the Ti site", "r²SCAN": 34.1, "PBEsol": 34.3, "RPBE": 34.5, "LAK": 33.7}, {"member": "O bound to a vacancy on the Ti site", "r²SCAN": 39.5, "PBEsol": 40.1, "RPBE": 40.3, "LAK": 39.2}, {"member": "F bound to a vacancy on the Ti site", "r²SCAN": 42.2, "PBEsol": 42.9, "RPBE": 43.1, "LAK": 42.0}, {"member": "Mg", "r²SCAN": 36.9, "PBEsol": 37.4, "RPBE": 37.3, "LAK": 36.3}, {"member": "Si", "note": "In r²SCAN it lies 1.0 eV above two separate defects, Si on the Al site 2b and Al on the Ti site, so it's probably only metastable against parting into those.", "r²SCAN": 30.7, "PBEsol": 31.4, "RPBE": 31.9, "LAK": 30.0}, {"member": "Cl bound to a vacancy on the Ti site", "note": "In r²SCAN it's only metastable, since the same atoms are 0.16 eV lower as a pair: Cl on one of Al's sites, near Al on the Ti site.", "r²SCAN": 42.1, "PBEsol": 41.9, "RPBE": 42.7, "LAK": 42.4}, {"member": "Co", "note": "It has a moment only in r²SCAN and RPBE, and r²SCAN tends to overstate metals' moments.", "r²SCAN": 39.6, "PBEsol": 46.5, "RPBE": 41.0}, {"member": "Ni", "r²SCAN": 43.5, "PBEsol": 44.5, "RPBE": 44.9, "LAK": 43.3}, {"member": "Cu", "r²SCAN": 44.0, "PBEsol": 45.0, "RPBE": 45.0, "LAK": 43.6}, {"member": "Ru", "r²SCAN": 33.3, "PBEsol": 33.2, "RPBE": 33.7, "LAK": 33.6}, {"member": "W", "r²SCAN": 11.8, "PBEsol": 11.6, "RPBE": 11.7, "LAK": 11.8}], "agreement": {"margin": 0.1, "PBEsol against r²SCAN": {"on_each_member's_sign": {"agree": 13, "disagree": 0}, "on_each_pair's_order": {"agree": 72, "disagree": 4, "too_close_to_tell": 2}, "mean_difference": 0.931, "mean_absolute_difference_as_percent_of_the_mean_size": 2.8, "mean_absolute_difference_in_changes_between_members_as_percent_of_their_mean_size": 16.9}, "RPBE against r²SCAN": {"on_each_member's_sign": {"agree": 13, "disagree": 0}, "on_each_pair's_order": {"agree": 75, "disagree": 0, "too_close_to_tell": 3}, "mean_difference": 0.731, "mean_absolute_difference_as_percent_of_the_mean_size": 2.1, "mean_absolute_difference_in_changes_between_members_as_percent_of_their_mean_size": 6.1}, "LAK against r²SCAN": {"on_each_member's_sign": {"agree": 12, "disagree": 0}, "on_each_pair's_order": {"agree": 64, "disagree": 0, "too_close_to_tell": 2}, "mean_difference": -0.267, "mean_absolute_difference_as_percent_of_the_mean_size": 1.0, "mean_absolute_difference_in_changes_between_members_as_percent_of_their_mean_size": 4.2}}}]}